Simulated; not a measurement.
{"formula": "Ag6Zn3In", "space_group": "P2_1/m", "property": "plasma frequency and Fermi velocity", "method": {"name": "r²SCAN", "program": "The DFT code and BoltzTraP2 26.3.1", "known_error": "In our tests on 28 metals, its plasma frequencies missed the measured ones by 13% in the median and were mostly too high, most of all in the magnets Fe and FeSn, at 1.7 and 2.6 times the measured."}, "notes": ["BoltzTraP2 interpolated the bands from 9570 irreducible k-points. The sums over the Fermi surface are at 300 K, without spin–orbit coupling. The plasma frequency is Drude's, unscreened. All electrons are taken to have one mean free path λ, which isn't calculated. Correlations that make electrons heavier are left out."], "structure": {"cell": {"a": 8.43, "b": 4.292, "c": 9.314, "beta": 97.09}, "sites": [["Ag", "2e", 0.0377, 0.25, 0.3992], ["Ag", "2e", 0.2268, 0.25, 0.9785], ["Ag", "2e", 0.3393, 0.25, 0.2914], ["Ag", "2e", 0.4434, 0.25, 0.5904], ["Ag", "2e", 0.6711, 0.25, 0.2215], ["Ag", "2e", 0.8759, 0.25, 0.8057], ["Zn", "2e", 0.1501, 0.25, 0.6825], ["Zn", "2e", 0.751, 0.25, 0.5167], ["Zn", "2e", 0.9538, 0.25, 0.1044], ["In", "2e", 0.5585, 0.25, 0.8963]], "relaxed_in": "r²SCAN", "starting_structure": "a calculated one from the Alexandria database"}, "values": {"plasma_frequency_eV": 7.51, "rms_fermi_velocity_1e5_m_per_s": 12.2, "resistivity_times_mean_free_path_1e-16_ohm_m2": 11.1, "lowest_plasma_frequency_eV": 6.85, "highest_plasma_frequency_eV": 7.86, "resistivity_times_mean_free_path_along_best_axis_1e-16_ohm_m2": 10.1, "resistivity_times_mean_free_path_along_worst_axis_1e-16_ohm_m2": 13.0}, "ground_state": {"method": "r²SCAN", "program": "dft", "energy_above_hull_meV_per_atom": 27, "magnetic_order": "none"}, "notes_on_the_results": {"notes": ["The plasma frequency is 7.86 eV along b, 7.77 at 14° from [10−1] and 6.85 at 8° from [101], with a root mean square of 7.51. On their own k-mesh, these sums have 0.24 states per eV and atom at the Fermi level.", "The resistivity times λ is 10.1 × 10⁻¹⁶ Ω m² along b, 10.4 at 13° from [10−1] and 13.0 at 7° from [101], with a harmonic mean of 11.1."]}, "run_times": {"this_property": ["r²SCAN single point with band energies, 33 runs (20 atoms, 140 k-points): from 29 s (bands at 174 k-points) to 2.1 min (bands at 598 k-points) on 16 vCPUs, summing to 36 min.", "BoltzTraP2, band interpolation and Boltzmann transport, 4 runs (20 atoms): from 16 s (9 bands, 174 irreducible k-points) to 27 s (9 bands, 1,221 irreducible k-points) on 4 vCPUs (Intel Xeon), summing to 77 s.", "BoltzTraP2, band interpolation and Boltzmann transport, 2 runs (20 atoms): 77 s (10 bands, 3,442 irreducible k-points) and 4.4 min (9 bands, 9,570 irreducible k-points) on 32 vCPUs (AMD EPYC).", "Together these used 13 vCPU-hours."]}}